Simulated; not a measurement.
{"title": "The residual resistivity of RuAl (CsCl type) with In on sites of Ru, 2.8 for each 100 of all its sites, which is 6% of its Ru sites", "composition, at.%": {"Ru": 47.2, "Al": 50.0, "In": 2.8}, "the perfect crystal": "RuAl (CsCl type), Pm-3m (221)", "series": ["The residual resistivity of RuAl (CsCl type) with In on sites of Ru", "The residual resistivity of RuAl (CsCl type) with defects, about 3 for each 100 of all the crystal's sites", "The residual resistivity of aluminides with In on sites of the other element, about 3 for each 100 of all the crystal's sites"], "method": "The Kubo–Greenwood formula, summed by our own script on the levels and velocities of plane-wave PAW DFT in VASP 6.6.1, in r²SCAN, PBEsol and LDA, all on structures that PBEsol relaxed at 400 eV on 2×2×2 k-points. Each method has one self-consistent run on each cell, on 8 other inequivalent k-points, at 400 eV, with a Gaussian smearing of 0.1 eV and the PBE PAW datasets Al, Ru and In. The runs have no spin, and no moments were tried. A periodic cell conducts perfectly by itself, so each one's conductivity, as a mean over directions, was summed with an added scattering rate η of 0.1 to 0.5 eV (a Lorentzian's half width), and fitted to 1/(ρ + aη) + cη. The result is the cells' mean ρ, and the extrapolation is our own. The atoms are at rest, so it leaves out phonons, as well as grain boundaries, surfaces, spin–orbit coupling and localisation beyond the cell.", "structures found by": "Three supercells of different shapes each had 106 Ru and 106 Al sites. In each, 6 random Ru atoms were replaced by In. Each cell was shaken and relaxed on the learned potential PET-MAD, and PBEsol then relaxed its atoms and its cell. The disorder is frozen in, and wasn't annealed. We didn't calculate whether the crystal would hold so much, or would hold it in this form, so a real film may instead have other defects, clusters or a second phase.", "our tests": "We compared about 680 of our results with about 3 defects for each 100 sites, in PBEsol, with the dilute limit by another method and program, which they needn't match exactly. In hosts with ample carriers, about 530 defects with no spin gave a median of 0.99 times that limit, with four fifths between 0.78 and 1.22 times, and all between 0.3 and 2.5. Another 70 weak scatterers, whose limit is under 5 µΩ·cm, gave 0.8 to 2.3 times, and 34 that were run with spin 0.2 to 1.9. In semimetals and other hosts with few carriers, 46 gave 0.1 to 3.3 times. That leaves out the cases that we call unresolved and ten whose guests lay in another place, and no larger amount was compared. The functionals share these errors, so their spread is no bound on them.", "lab check": "This method narrowly passed its lab check on crystals. r²SCAN (or PBEsol, for three with moments) was off by a factor of 1.32 on average, where our limit for passing is 1.35, against the measured residual resistivities of 21 crystals with 2 to 26% of vacancies or solutes. It gave 0.6 to 1.3 times the measured value, but 3.5 times for one nitride whose perfect crystal is unstable. It put in the right order all ten pairs that differ only in amount, and whose measured values differ by over 20%. None had interstitials or exchanged atoms, and none was of NiAl, TiN, Ru, Mo, Rh or Ir.", "results": {"r²SCAN": {"the residual resistivity, in µΩ·cm": 20.0, "the same from each cell alone, µΩ·cm": [21.5, 18.1, 20.3], "the same from η of 0.2 to 0.6 eV, µΩ·cm": 21.4, "the same for the perfect crystal, which should give zero, µΩ·cm": 0.2, "states at the Fermi level, per eV and atom": 0.67, "the perfect crystal's states there": 0.78}, "PBEsol": {"the residual resistivity, in µΩ·cm": 20.9, "the same from each cell alone, µΩ·cm": [22.3, 20.5, 19.8], "the same from η of 0.2 to 0.6 eV, µΩ·cm": 22.4, "the same for the perfect crystal, which should give zero, µΩ·cm": 0.2, "states at the Fermi level, per eV and atom": 0.71, "the perfect crystal's states there": 0.81}, "LDA": {"the residual resistivity, in µΩ·cm": 20.8, "the same from each cell alone, µΩ·cm": [22.2, 20.5, 19.8], "the same from η of 0.2 to 0.6 eV, µΩ·cm": 22.3, "the same for the perfect crystal, which should give zero, µΩ·cm": 0.2, "states at the Fermi level, per eV and atom": 0.71, "the perfect crystal's states there": 0.81}}, "the methods' range, as % of their mean": 4, "the resistivity over the number of defects for each 100 of all the sites, µΩ·cm": {"r²SCAN": 7.1, "PBEsol": 7.4, "LDA": 7.3}, "the relaxed cells, in PBEsol": {"density, g/cm³": 7.96, "the perfect crystal's density, g/cm³": 8.06, "swelling over the perfect crystal with as many sites, % by volume (unsure by 0.5 points or more)": 1.9, "the largest principal strain of any cell against the perfect crystal, at equal volumes, % (unsure by up to 2 points)": 0.3, "rms move of the atoms from their sites, Å": 0.11, "shortest and typical distance from an atom of the first element to the nearest of the second, Å": {"In–In": [3.18, 4.74], "In–Ru": [2.74, 2.84], "In–Al": [2.65, 2.73], "Ru–Ru": [2.87, 2.96], "Ru–Al": [2.42, 2.53], "Al–Al": [2.66, 2.86]}}, "the first cell": {"vectors, Å": [[-0.002, -12.0, 5.99], [2.993, -6.001, -11.983], [14.965, 3.002, 2.995]], "atoms, Å": [["Al", 4.4, -10.69, -7.58], ["Al", 4.49, -16.48, -4.51], ["Al", 4.37, -13.6, -4.37], ["Al", 4.49, -13.5, -1.49], ["Al", 4.31, -10.54, -4.31], ["Al", 4.52, -10.53, -1.5], ["Al", 4.38, -10.4, 1.36], ["Al", 4.4, -10.38, 4.57], ["Al", 4.48, -7.21, -7.49], ["Al", 4.37, -7.35, -4.37], ["Al", 4.53, -7.5, -1.53], ["Al", 4.51, -7.53, 1.47], ["Al", 4.64, -7.63, 4.33], ["Al", 4.49, -4.48, -7.48], ["Al", 4.47, -4.47, -4.46], ["Al", 4.51, -4.48, -1.49], ["Al", 4.48, -4.51, 1.51], ["Al", 7.65, -10.49, -7.68], ["Al", 4.36, -13.58, 1.41], ["Al", 4.41, -1.58, -1.37], ["Al", 4.37, -1.6, 1.41], ["Al", 7.37, -16.38, -4.62], ["Al", 7.63, -13.64, -4.34], ["Al", 7.48, -13.52, -1.49], ["Al", 7.68, -10.52, -4.3], ["Al", 7.47, -10.51, -1.52], ["Al", 7.61, -10.41, 1.35], ["Al", 7.6, -10.4, 4.59], ["Al", 7.48, -7.46, -7.49], ["Al", 7.62, -7.35, -4.38], ["Al", 7.47, -7.48, -1.53], ["Al", 7.5, -7.52, 1.46], ["Al", 7.47, -7.5, 4.48], ["Al", 10.47, -13.5, -4.5], ["Al", 7.38, -4.41, -7.37], ["Al", 7.51, -4.47, -4.47], ["Al", 7.48, -4.48, -1.51], ["Al", 7.49, -4.5, 1.49], ["Al", 10.45, -10.5, -7.48], ["Al", 7.61, -13.6, 1.4], ["Al", 7.59, -1.61, -1.4], ["Al", 7.61, -1.61, 1.37], ["Al", 10.55, -7.63, -7.38], ["Al", 7.62, -10.38, 7.36], ["Al", 10.5, -13.53, -1.49], ["Al", 10.45, -10.51, -4.5], ["Al", 10.49, -10.48, -1.52], ["Al", 10.45, -10.49, 1.5], ["Al", 10.47, -10.49, 4.48], ["Al", 10.48, -7.5, -4.5], ["Al", 10.52, -7.48, -1.52], ["Al", 10.46, -7.51, 1.51], ["Al", 10.5, -7.47, 4.47], ["Al", 13.47, -13.45, -4.5], ["Al", 10.64, -4.42, -7.38], ["Al", 10.52, -4.5, -4.49], ["Al", 10.54, -4.5, -1.51], ["Al", 10.46, -4.55, 1.5], ["Al", 10.46, -4.52, 4.49], ["Al", 10.48, -1.49, -4.48], ["Al", 10.49, -1.49, -1.51], ["Al", 10.45, -1.49, 1.51], ["Al", 13.46, -7.51, -7.5], ["Al", 10.45, 1.52, 1.52], ["Al", 13.47, -13.47, -1.49], ["Al", 13.47, -10.52, -4.49], ["Al", 13.45, -10.5, -1.49], ["Al", 13.46, -10.51, 1.51], ["Al", 13.45, -10.5, 4.51], ["Al", 13.5, -7.5, -4.49], ["Al", 13.47, -7.5, -1.5], ["Al", 13.48, -7.52, 1.5], ["Al", 13.44, -7.53, 4.47], ["Al", 13.45, -7.49, 7.48], ["Al", 13.47, -4.51, -7.48], ["Al", 13.41, -4.63, -4.6], ["Al", 13.36, -4.62, -1.38], ["Al", 13.47, -4.51, 1.48], ["Al", 13.43, -4.51, 4.46], ["Al", 16.45, -10.5, -4.5], ["Al", 13.37, -1.35, -4.58], ["Al", 13.33, -1.36, -1.36], ["Al", 13.46, -1.49, 1.51], ["Al", 13.32, -1.62, 4.35], ["Al", 13.46, 1.52, 1.52], ["Al", 16.32, -4.37, -7.6], ["Al", 16.43, -13.49, -1.51], ["Al", 16.45, -10.51, -1.49], ["Al", 16.42, -10.52, 1.52], ["Al", 1.49, -13.5, 1.52], ["Al", 16.38, -7.6, -4.38], ["Al", 16.47, -7.5, -1.5], ["Al", 1.46, -10.52, -1.49], ["Al", 1.5, -10.52, 1.49], ["Al", 1.48, -10.49, 4.47], ["Al", 16.47, -4.49, -4.48], ["Al", 16.56, -4.61, -1.4], ["Al", 1.44, -7.48, -1.51], ["Al", 1.49, -7.51, 1.48], ["Al", 4.34, -13.61, -7.64], ["Al", 16.51, -1.42, -4.59], ["Al", 1.58, -4.37, -4.35], ["Al", 1.44, -4.49, -1.47], ["Al", 1.6, -4.67, 1.42], ["Al", 1.48, -1.48, -1.48], ["Al", 4.59, -7.36, -10.58], ["Ru", 14.9, -2.98, 5.93], ["Ru", 17.94, -14.97, -3.01], ["Ru", 2.97, -15.0, -6.01], ["Ru", 2.97, -15.02, -2.98], ["Ru", 3.06, -12.03, -5.98], ["Ru", 2.94, -12.04, -2.94], ["Ru", 2.97, -12.0, -0.01], ["Ru", 3.06, -11.99, 3.0], ["Ru", 3.12, -9.0, -6.07], ["Ru", 2.99, -9.01, -2.93], ["Ru", 2.95, -8.97, -0.07], ["Ru", 2.98, -9.0, 2.96], ["Ru", 2.96, -6.02, -9.03], ["Ru", 2.89, -5.98, -5.97], ["Ru", 2.95, -5.95, -2.93], ["Ru", 3.03, -6.04, -0.03], ["Ru", 3.01, -6.03, 3.07], ["Ru", 2.95, -3.02, -6.01], ["Ru", 3.01, -2.96, -2.93], ["Ru", 2.93, -3.05, 0.03], ["Ru", 3.01, 0.04, -0.04], ["Ru", 5.93, -14.88, -6.02], ["Ru", 5.98, -15.0, -2.98], ["Ru", 6.0, -12.01, -3.08], ["Ru", 5.99, -12.0, 0.05], ["Ru", 5.87, -8.99, -8.87], ["Ru", 5.99, -8.99, -3.11], ["Ru", 6.0, -9.0, -0.05], ["Ru", 6.03, -9.14, 2.93], ["Ru", 6.0, -8.99, 5.98], ["Ru", 6.07, -5.97, -9.0], ["Ru", 6.0, -6.01, -5.94], ["Ru", 6.0, -5.96, -2.99], ["Ru", 5.99, -6.0, 0.0], ["Ru", 6.03, -6.03, 2.94], ["Ru", 5.96, -2.97, -5.95], ["Ru", 6.0, -2.89, -2.98], ["Ru", 5.99, -3.01, 0.02], ["Ru", 5.99, -2.89, 2.96], ["Ru", 6.0, 0.01, 0.0], ["Ru", 9.03, -15.14, -2.96], ["Ru", 8.89, -12.01, -6.0], ["Ru", 9.03, -12.05, -2.95], ["Ru", 9.0, -12.0, -0.02], ["Ru", 8.9, -11.99, 2.99], ["Ru", 8.87, -9.0, -5.99], ["Ru", 9.02, -8.97, -2.96], ["Ru", 9.02, -8.96, -0.06], ["Ru", 8.99, -8.99, 2.99], ["Ru", 9.05, -8.92, 5.98], ["Ru", 9.0, -5.98, -6.05], ["Ru", 9.03, -5.95, -2.96], ["Ru", 8.98, -6.0, -0.03], ["Ru", 8.96, -6.01, 2.99], ["Ru", 9.03, -3.03, -6.01], ["Ru", 9.02, -3.0, -2.99], ["Ru", 9.06, -3.07, -0.01], ["Ru", 8.97, -3.02, 3.0], ["Ru", 9.0, 0.0, -0.01], ["Ru", 12.0, -14.98, -3.0], ["Ru", 11.95, -12.0, -6.0], ["Ru", 11.96, -12.0, -3.0], ["Ru", 11.93, -11.96, -0.03], ["Ru", 11.94, -11.98, 3.0], ["Ru", 11.99, -9.04, -5.96], ["Ru", 11.99, -9.0, -3.01], ["Ru", 11.97, -9.0, 0.01], ["Ru", 11.97, -9.01, 2.99], ["Ru", 11.96, -8.99, 6.0], ["Ru", 11.89, -6.01, -8.99], ["Ru", 11.97, -6.05, -6.01], ["Ru", 12.0, -6.01, -3.01], ["Ru", 11.95, -6.05, 0.05], ["Ru", 11.97, -6.01, 2.98], ["Ru", 11.97, -6.0, 5.98], ["Ru", 12.03, -2.97, -5.95], ["Ru", 12.07, -2.99, -2.99], ["Ru", 11.96, -3.0, 0.02], ["Ru", 11.92, -3.05, 2.94], ["Ru", 11.92, 0.05, 0.05], ["Ru", 11.94, 0.01, 2.99], ["Ru", 14.91, -14.95, -3.03], ["Ru", 14.96, -11.99, -3.0], ["Ru", 14.95, -11.99, -0.01], ["Ru", 14.94, -12.06, 3.03], ["Ru", 14.95, -9.02, -5.99], ["Ru", 14.94, -9.03, -2.96], ["Ru", 14.95, -9.01, 0.0], ["Ru", 14.95, -9.01, 3.01], ["Ru", 14.95, -8.99, 5.98], ["Ru", 15.06, -6.01, -6.0], ["Ru", 15.0, -5.94, -2.98], ["Ru", 14.97, -6.02, 0.0], ["Ru", 14.95, -6.02, 3.0], ["Ru", 14.91, -6.04, 5.93], ["Ru", 14.95, -2.99, -5.92], ["Ru", 14.94, -2.99, -0.07], ["Ru", 14.94, -3.02, 2.98], ["Ru", 14.95, 0.03, 0.03], ["Ru", 14.94, 0.01, 3.08], ["In", 2.98, -9.01, -9.08], ["In", 6.05, -12.14, -5.96], ["In", 6.0, -12.0, 2.99], ["In", 5.95, -8.95, -5.93], ["In", 9.03, -5.96, -9.06], ["In", 14.91, -2.96, -2.93]]}, "run_times": ["relaxations with the learned potential PET-MAD, and not DFT, 4 runs (212 atoms): 30 to 44 s each on 4 vCPUs (AMD EPYC).", "PBEsol relaxation, in VASP, 4 runs (212 atoms): 563 to 1,692 s each on 32 vCPUs (AMD EPYC).", "r²SCAN single point with optical matrix elements, in VASP, 6 runs (212 atoms): 1,900 to 3,129 s each on 32 vCPUs (AMD EPYC).", "PBEsol single point with optical matrix elements, in VASP, 6 runs (212 atoms): 965 to 2,516 s each on 32 vCPUs (AMD EPYC, Intel Xeon).", "LDA single point with optical matrix elements, in VASP, 6 runs (212 atoms): 1,947 to 2,344 s each on 32 vCPUs (AMD EPYC)."]}